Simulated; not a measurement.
{"formula": "ErCu2Ge2", "space_group": "I4/mmm", "property": "shifts of the vibrations at Γ with pressure", "method": {"name": "harmonic modes at Γ, from force constants by perturbation theory in r²SCAN, in cells with 2% less and more volume, with the shape and atoms relaxed", "program": "Our DFT code, with our own scripts for the modes and their slopes", "known_error": "In our only test on a metal, Sb, the slope was nearly twice the measured one, while in 14 insulators without moments, half of 62 measured slopes, all under 10 cm⁻¹ per GPa, were met within 0.4."}, "notes": ["A Grüneisen parameter is −d ln ν/d ln V, and a slope is that times the frequency over the bulk modulus, both at zero pressure and 0 K.", "In our tests, two codes' Grüneisen parameters differed by up to 0.15 for lines above 170 cm⁻¹, and mostly by up to 0.4 for those from 90 to 150, and none under 90 was compared. For a line near 90 cm⁻¹ that pressure softens fast, they were −5.9 and −4.4.", "In our tests on 20 non-magnetic metals in r²SCAN, 1.5 times the k-points along each axis changed the highest line's Grüneisen parameter by 3% or less in 18, and by 10 and 14% in the other two.", "The k-points can move a metal's low modes far: in our tests a denser mesh raised one by half in one metal, and made a large imaginary one real in another.", "Our tests of these vibrations against measurement had no crystal with a partly filled 4f shell in the core.", "The remaining notes are on the crystal's structure and ground state.", "Er is calculated as trivalent, with its 4f electrons held in the core, so their moment and levels are left out. Its PAW file is pslibrary's, regenerated with an added f projector that was set by agreement with VASP."], "caution": "Some of these results are doubtful; see the notes after them.", "values": {"highest_mode_slope_cm-1_per_GPa": 4.4, "highest_mode_gruneisen_parameter": 1.83, "least_gruneisen_parameter_of_modes_from_50_cm-1": 1.83, "modes": [{"frequency_cm-1": 66, "symmetry": "Eg", "allowed_in": "Raman", "gruneisen_parameter": 2.9, "slope_cm-1_per_GPa": 1.6, "kinetic_energy_and_motion": "Cu 53%, Ge 47%"}, {"frequency_cm-1": 89, "symmetry": "A2u", "allowed_in": "infrared", "gruneisen_parameter": 2.8, "slope_cm-1_per_GPa": 2.2, "kinetic_energy_and_motion": "Er 62%, Ge 25%"}, {"frequency_cm-1": 113, "symmetry": "Eu", "allowed_in": "infrared", "gruneisen_parameter": 2.5, "slope_cm-1_per_GPa": 2.5, "kinetic_energy_and_motion": "Er 60%, Cu 29%"}, {"frequency_cm-1": 141, "symmetry": "B1g", "allowed_in": "Raman", "gruneisen_parameter": 2.4, "slope_cm-1_per_GPa": 2.9, "kinetic_energy_and_motion": "Cu 100%"}, {"frequency_cm-1": 208, "symmetry": "A2u", "allowed_in": "infrared", "gruneisen_parameter": 1.94, "slope_cm-1_per_GPa": 3.5, "kinetic_energy_and_motion": "Cu 58%, Ge 42%; stretches Cu–Ge"}, {"frequency_cm-1": 214, "symmetry": "Eu", "allowed_in": "infrared", "gruneisen_parameter": 1.85, "slope_cm-1_per_GPa": 3.5, "kinetic_energy_and_motion": "Ge 56%, Cu 42%; stretches Cu–Ge"}, {"frequency_cm-1": 231, "symmetry": "Eg", "allowed_in": "Raman", "gruneisen_parameter": 1.87, "slope_cm-1_per_GPa": 3.8, "kinetic_energy_and_motion": "Ge 53%, Cu 47%; stretches Cu–Ge"}, {"frequency_cm-1": 275, "symmetry": "A1g", "allowed_in": "Raman", "gruneisen_parameter": 1.83, "slope_cm-1_per_GPa": 4.4, "kinetic_energy_and_motion": "Ge 100%; stretches Ge–Ge"}], "bulk_modulus_GPa": 114, "percent_change_of_axes_for_1_percent_of_volume": {"a": 0.35, "c": 0.3}}, "structure": {"cell": {"a": 3.994, "c": 10.266}, "sites": [["Er", "2a", 0, 0, 0], ["Cu", "4d", 0, 0.5, 0.25], ["Ge", "4e", 0, 0, 0.3817]], "relaxed_in": "r²SCAN", "starting_structure": "a calculated one from the Materials Project"}, "ground_state": {"method": "r²SCAN", "program": "our DFT code", "energy_above_hull_meV_per_atom": 0, "magnetic_order_without_4f_moments": "none"}, "notes_on_the_results": {"notes": ["If it's really a metal, free electrons largely hide the infrared lines.", "A separate calculation of its harmonic spectrum, by frozen waves, found no imaginary mode at its own wavevectors."]}, "run_times": {"this_property": ["Our DFT code, r²SCAN relaxation in a fixed cell, 5 runs (5 atoms, 1,125 k-points): from 15 s (1 step) to 31 s (2 steps) on 4 vCPUs (Intel Xeon), summing to 1.9 min.", "Our DFT code, r²SCAN DFPT Γ-point phonons with their ground state, 3 runs (5 atoms, 1,125 k-points): 82 s to 5.5 min each on 16 vCPUs, summing to 10 min.", "Together these used 2.9 vCPU-hours."]}}